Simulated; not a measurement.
{"formula": "MnFePd6", "space_group": "P4/mmm", "property": "electric field gradients and quadrupole couplings", "method": {"name": "r²SCAN", "program": "our DFT code", "known_error": "In our tests on 74 crystals, none a known magnet or with a U, 83 quadrupole couplings lay typically 10% from the measured ones, but small ones can be far off, and in four salts with nearly degenerate d orbitals Fe's Mössbauer splittings were mostly 1.6 to 3 times too large."}, "notes": ["The gradients are for atoms at rest. Vzz is the tensor's principal value of largest size. A coupling is the size of eQVzz/h, for the isotope's tabulated quadrupole moment Q (Stone, IAEA, INDC(NDS)-0833, 2021). A site's number counts its element's sites in the structure's order.", "The gradients are those of the magnetic state, whose order, uneven filling of the orbitals or slight distortion can give a site a gradient or an asymmetry that the structure's symmetry forbids. Where it makes a site's atoms differ, the largest is given. An NQR line leaves out the hyperfine field of that order, which would split it.", "The remaining notes are on the crystal's structure and ground state.", "r²SCAN can give a metal moments that are too large, or that the real one lacks, and can choose the wrong order."], "caution": "Some of these results are doubtful; see the notes after them.", "values": {"sites": {"Mn": {"Vzz_1e21_V_per_m2": 0.24, "asymmetry": 0.0, "Vzz_axis": "along c", "isotope": "55Mn", "quadrupole_coupling_size_MHz": 1.95, "highest_NQR_line_MHz": 0.585}, "Fe": {"Vzz_1e21_V_per_m2": -0.26, "asymmetry": 0.0}, "Pd1": {"Vzz_1e21_V_per_m2": -2.15, "asymmetry": 0.0, "isotope": "105Pd", "quadrupole_coupling_size_MHz": 34.2, "highest_NQR_line_MHz": 10.3}, "Pd2": {"Vzz_1e21_V_per_m2": -2.79, "asymmetry": 0.0, "isotope": "105Pd", "quadrupole_coupling_size_MHz": 44.5, "highest_NQR_line_MHz": 13.3}, "Pd3": {"Vzz_1e21_V_per_m2": -2.5, "asymmetry": 0.01, "isotope": "105Pd", "quadrupole_coupling_size_MHz": 39.9, "highest_NQR_line_MHz": 12.0}}}, "structure": {"cell": {"a": 3.88, "c": 7.751}, "sites": [["Mn", "1a", 0, 0, 0], ["Fe", "1b", 0, 0, 0.5], ["Pd", "1c", 0.5, 0.5, 0], ["Pd", "1d", 0.5, 0.5, 0.5], ["Pd", "4i", 0, 0.5, 0.2548]], "relaxed_in": "r²SCAN", "starting_structure": "a calculated one from the Materials Project"}, "ground_state": {"method": "r²SCAN", "program": "our DFT code", "energy_above_hull_meV_per_atom": 0, "magnetic_order": "ferromagnetic"}, "notes_on_the_results": {"notes": ["By Löwdin's projections, Mn's d orbitals hold 5.44 electrons, and dxy + dx²−y² − (dxz + dyz)/2 − dz² is +0.01, with z along the axis of Vzz. These counts move charge from anions to cations, so they compare only between sites with like neighbours, and to about 0.03 electron. A positive imbalance makes Vzz more positive, but uneven p orbitals, which aren't counted, often outweigh it.", "The gradient at Pd1, Pd2 and Pd3 is what is left of large parts that cancel. In our repeats of gradients over 0.3 × 10²¹ V/m² that passed our other checks, our DFT code's and VASP's sizes differed by over a quarter at 3 of 36 sites of Pd and 12 of 55 of Pt.", "At Fe, Pd1, Pd2 and Pd3, a coarser mesh of k-points may change the gradient by up to a quarter, or by 0.04 × 10²¹ V/m² where it is small."]}, "run_times": {"this_property": ["Our DFT code, r²SCAN single point with electric field gradients, 2 runs (8 atoms, spin-polarised): 44 s (1,536 k-points) and 82 s (3,388 k-points) on 16 vCPUs (AMD EPYC).", "Our DFT code, r²SCAN single point (8 atoms, 810 k-points, spin-polarised): 90 s on 4 vCPUs (AMD EPYC).", "Together these used 40 vCPU-minutes."]}}